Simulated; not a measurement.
{"formula": "NaAsSe2", "space_group": "Pbca", "property": "a calculation that gave no result", "of": "relaxed structure and ground state", "method": {"name": "r²SCAN", "program": "ABINIT 10.8.3", "in_general": "The crystal is relaxed with density functional theory in ABINIT, a plane-wave PAW code, using r²SCAN, a meta-GGA functional, with spin. DFT starts from a learned potential's guess (PET-MAD or PET-OMat) where that lies near the starting structure, and from the starting structure too where the guess goes far. A few collinear magnetic orders are tried wherever a moment survives, and the relaxation keeps the starting symmetry unless such an order lowers it. All this is at 0 K, for perfectly ordered crystals, without zero-point energy, spin–orbit coupling, a Hubbard U or long-range dispersion forces. ABINIT's PAW files are the JTH set, which was made with PBE."}, "notes": ["Its times may leave out other runs that it had begun."], "structure": {"relaxed_in": null, "starting_structure": "a measured one from the Crystallography Open Database", "before_relaxation": {"space_group": "Pbca", "cell": {"a": 5.83, "b": 24.27, "c": 11.82}, "sites": [["Na", "8c", 0.199, 0.2481, 0.1247], ["Na", "8c", 0.2401, 0.5007, 0.6266], ["As", "8c", 0.2122, 0.6122, 0.8565], ["As", "8c", 0.2252, 0.1385, 0.3559], ["Se", "8c", 0.1426, 0.1219, 0.1553], ["Se", "8c", 0.2031, 0.2331, 0.3734], ["Se", "8c", 0.2068, 0.1284, 0.6553], ["Se", "8c", 0.2405, 0.5182, 0.8761]]}}, "notes_on_the_results": {"notes": ["Our own script stopped ABINIT's run of band energies, because its log had been silent for 30 minutes. But ABINIT logs only the first k-point of such a run, so it was probably still working. That is listed as an error, though the stop was ours."]}, "run_times": {"this_calculation": ["The learned potential PET-MAD, first guess at the structure, which DFT may not use (64 atoms): 12 s on 4 vCPUs (Intel Xeon).", "ABINIT, r²SCAN single point (64 atoms, 6 k-points, spin-polarised, light settings): 30 min on 32 vCPUs (Intel Xeon).", "ABINIT, r²SCAN single point (64 atoms, 12 k-points): 40 min on 16 vCPUs (AMD EPYC).", "The learned potential PET-OMat, finite-difference Hessian to precondition DFT's relaxation, 2 runs (64 atoms): 14 to 20 s each on 4 vCPUs.", "ABINIT, r²SCAN relaxation, 2 runs (64 atoms): 2.5 h (6 k-points, 5 steps) and 3.0 h (12 k-points, 4 steps) on 16 vCPUs.", "ABINIT, r²SCAN single point with band energies, unfinished, 2 runs (64 atoms): 71 min (8 k-points) and 86 min (12 k-points) on 16 vCPUs (AMD EPYC).", "Together these used 157 vCPU-hours."]}}